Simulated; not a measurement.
{"formula": "Ba2V3F10", "space_group": "C2/m", "property": "magnetic ordering temperature, exchange couplings and magnons", "method": {"name": "r²SCAN+U (U = 1 eV on V) fit to collinear orders' energies, with a classical Monte Carlo", "program": "The DFT code and UppASD 6.0.2", "known_error": "On oxides and fluorides with a U it was mostly too low, and came within a quarter of the measured ordering temperature for 7 of 9 in our first test but only 1 of 11 in a second, where it gave 0.1 to 2 times the measured one, and it was far too high for a ferromagnetic iodide."}, "notes": ["The couplings are from the energies of collinear orders, with the relaxed crystal held. 12 runs were made, in cells of up to 60 atoms. The k-meshes have 18 to 24 points.", "The Curie–Weiss temperature is much rougher than an ordering temperature, and can have the wrong sign where couplings compete.", "A coupling's neighbours are the number of such pairs that an atom of its first site has, on average.", "With the same couplings, quantum spins S would have mean-field and Curie–Weiss temperatures (S + 1)/S times as large as these classical ones.", "With a U the couplings and magnons may still be too strong. Classical spins order too low, which can hide that in the temperature.", "An element's sites are numbered as they come in the structure.", "The remaining notes are on the crystal's structure and ground state.", "In our tests on five chlorides and bromides, the gap in r²SCAN with a U was up to 1.5 eV too narrow. We have tested no fluoride, whose gap may be several eV too narrow.", "r²SCAN+U can choose the wrong magnetic order, or give one to a crystal that really has none."], "caution": "Some of these results are doubtful; see the notes after them.", "values": {"neel_temperature_K": 12, "mean_field_temperature_K": 181, "curie_weiss_temperature_K": -127, "model_keeps_the_order": true, "magnon_bandwidth_meV": 27, "fastest_magnon_speed_km_per_s": 13, "mean_spins_with_what_they_induce_μB": {"V1": 3.0, "V2": 3.0, "V3": 3.0}, "chief_couplings": [{"pair": "V1–V1", "distance_Å": 2.97, "neighbours": 1, "spins": "opposed", "J_meV": -34.9}, {"pair": "V1–V1", "distance_Å": 3.14, "neighbours": 1, "spins": "opposed", "J_meV": -12.0}, {"pair": "V3–V3", "distance_Å": 3.04, "neighbours": 1, "spins": "opposed", "J_meV": -31.0}, {"pair": "V1–V2", "distance_Å": 3.67, "neighbours": 2, "spins": "half opposed", "J_meV": -0.47}, {"pair": "V1–V3", "distance_Å": 3.76, "neighbours": 2, "spins": "half opposed", "J_meV": 0.46}, {"pair": "V2–V3", "distance_Å": 4.14, "neighbours": 1, "spins": "opposed", "J_meV": -4.6}, {"pair": "V2–V2", "distance_Å": 4.16, "neighbours": 2, "spins": "opposed", "J_meV": -5.6}]}, "structure": {"cell": {"a": 18.862, "b": 6.108, "c": 7.894, "beta": 111.04}, "sites": [["Ba", "4i", 0.1144, 0, 0.7184], ["Ba", "4i", 0.2191, 0, 0.3205], ["V", "4g", 0, 0.2432, 0], ["V", "4i", 0.3209, 0, 0.9775], ["V", "4i", 0.4262, 0, 0.5362], ["F", "4e", 0.25, 0.25, 0], ["F", "4h", 0, 0.2599, 0.5], ["F", "4i", 0.0141, 0, 0.1913], ["F", "4i", 0.2604, 0, 0.7059], ["F", "4i", 0.3674, 0, 0.2574], ["F", "4i", 0.483, 0, 0.8145], ["F", "8j", 0.1144, 0.232, 0.035], ["F", "8j", 0.1511, 0.2586, 0.4766]], "relaxed_in": "r²SCAN+U (U = 1 eV on V)", "starting_structure": "a calculated one from the Alexandria database"}, "ground_state": {"method": "r²SCAN+U", "program": "dft", "energy_above_hull_meV_per_atom": 0, "magnetic_order": "antiferromagnetic"}, "notes_on_the_results": {"notes": ["They are fitted to E = −Σ J e·e over pairs of unit vectors, so a positive J favours parallel spins. There are 7 couplings, out to 4.2 Å, which take in those of longer bonds. The fit misses the energies by 0.04 meV per spin, where those energies span 33 meV per spin.", "All of one atom's couplings add up to: V1 +46.9, V2 +15.7, V3 +35.6 meV. In such a sum each counts as positive where it favours this order. In the model, parallel spins lie 33 meV per spin above this order, with the structure held.", "In the model this order is stable against every small turn, so no spiral, canting or other order lies lower.", "In one direction its order has next to no stiffness, since its layers or chains are hardly coupled or since couplings cancel, and a lone layer or chain of such spins never quite orders. So the Monte Carlo's figure is only an estimate: the temperature at which the order spreads across the finite sample that was simulated, or across one of its layers. Whether and where the real crystal orders would depend on its anisotropy and on quantum fluctuations, which are left out.", "The magnons are from linear spin-wave theory without anisotropy. The lowest branch's long waves travel at up to 3.3 km/s. Another branch, with little or no gap, reaches 13 km/s, by the same theory in our own scripts. The second is taken as the magnons' speed."]}, "run_times": {"this_property": ["r²SCAN+U single point, 12 runs (spin-polarised): from 12 s (30 atoms, 24 k-points) to 52 s (60 atoms, 18 k-points) on 16 vCPUs (AMD EPYC), summing to 5.1 min.", "UppASD, classical Heisenberg Monte Carlo temperature scan with the model's ground state and spin waves (6 spins and 15 couplings per cell, supercells of some thousands of spins): 33 s on 16 vCPUs (AMD EPYC).", "Together these used 91 vCPU-minutes."]}}